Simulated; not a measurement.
{"formula": "YZr2Ni9", "space_group": "P4/mmm", "property": "electric field gradients and quadrupole couplings", "method": {"name": "r²SCAN", "program": "our DFT code", "known_error": "In our tests on 74 crystals, 83 quadrupole couplings of various elements lay typically 10% from the measured ones, and within 25% four times in five, though small ones can be far off."}, "notes": ["The gradients are for atoms at rest. Vzz is the tensor's principal value of largest size. A coupling is the size of eQVzz/h, for the isotope's tabulated quadrupole moment Q (Stone, IAEA, INDC(NDS)-0833, 2021). A site's number counts its element's sites in the structure's order.", "The gradient at Ni1, Ni2, Ni3 and Ni4 is less sure than the known error says. In our repeats of gradients over 0.3 × 10²¹ V/m² that passed our other checks, our DFT code's and VASP's sizes differed by over a quarter at 17 of 48 sites of Ni and 12 of 44 of Ir, against 4% of all others."], "caution": "Some of these results are doubtful; see the notes after them.", "structure": {"cell": {"a": 3.746, "c": 11.261}, "sites": [["Y", "1a", 0, 0, 0], ["Zr", "2g", 0, 0, 0.3352], ["Ni", "1c", 0.5, 0.5, 0], ["Ni", "2e", 0, 0.5, 0.5], ["Ni", "2h", 0.5, 0.5, 0.338], ["Ni", "4i", 0, 0.5, 0.1759]], "relaxed_in": "r²SCAN", "starting_structure": "a guess, made by putting other elements into a known structure and scaling its cell"}, "values": {"sites": {"Y": {"Vzz_1e21_V_per_m2": -0.97, "asymmetry": 0.0}, "Zr": {"Vzz_1e21_V_per_m2": 0.12, "asymmetry": 0.0, "isotope": "91Zr", "quadrupole_coupling_size_MHz": 0.515, "highest_NQR_line_MHz": 0.155}, "Ni1": {"Vzz_1e21_V_per_m2": -4.19, "asymmetry": 0.0, "Vzz_axis": "along c", "isotope": "61Ni", "quadrupole_coupling_size_MHz": 16.4, "highest_NQR_line_MHz": 8.21}, "Ni2": {"Vzz_1e21_V_per_m2": -3.73, "asymmetry": 0.23, "Vzz_axis": "at right angles to c", "isotope": "61Ni", "quadrupole_coupling_size_MHz": 14.6, "highest_NQR_line_MHz": 7.37}, "Ni3": {"Vzz_1e21_V_per_m2": -3.67, "asymmetry": 0.0, "Vzz_axis": "along c", "isotope": "61Ni", "quadrupole_coupling_size_MHz": 14.4, "highest_NQR_line_MHz": 7.18}, "Ni4": {"Vzz_1e21_V_per_m2": -3.88, "asymmetry": 0.03, "Vzz_axis": "at right angles to c", "isotope": "61Ni", "quadrupole_coupling_size_MHz": 15.2, "highest_NQR_line_MHz": 7.61}}}, "ground_state": {"method": "r²SCAN", "program": "our DFT code", "energy_above_hull_meV_per_atom": 75, "magnetic_order": "none"}, "notes_on_the_results": {"notes": ["By Löwdin's projections, Ni1's d orbitals hold 8.93 electrons, and dxy + dx²−y² − (dxz + dyz)/2 − dz² is +0.02, with z along the axis of Vzz; Ni2's d orbitals hold 8.88 electrons, and dxy + dx²−y² − (dxz + dyz)/2 − dz² is −0.03, with z along the axis of Vzz; Ni4's d orbitals hold 8.89 electrons, and dxy + dx²−y² − (dxz + dyz)/2 − dz² is −0.02, with z along the axis of Vzz. These counts move charge from anions to cations, so they compare only between sites with like neighbours, and to about 0.03 electron. A positive imbalance makes Vzz more positive, but uneven p orbitals, which aren't counted, often outweigh it.", "At Y and Zr, a coarser mesh of k-points may change the gradient by up to a quarter, or by 0.04 × 10²¹ V/m² where it is small.", "The remaining notes are on the crystal's structure and ground state.", "Another structure of this formula, one from Alexandria in space group R-3m, lies 51 meV per atom below the crystal."]}, "run_times": {"this_property": ["Our DFT code, r²SCAN single point with electric field gradients (12 atoms, 1,152 k-points): 24 s on 16 vCPUs (Intel Xeon).", "Our DFT code, r²SCAN single point with electric field gradients (12 atoms, 588 k-points): 42 s on 4 vCPUs (Intel Xeon).", "Our DFT code, r²SCAN single point (12 atoms, 588 k-points): 57 s on 4 vCPUs (Intel Xeon).", "Together these used 13 vCPU-minutes."]}}